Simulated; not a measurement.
{"material": "amorphous P₁₀Se₉₀", "family": "infrared chalcogenide glasses", "design": {"base": "Se", "second": "P", "second_percent": 10, "third": null, "third_percent": 0, "fourth": null, "fourth_percent": 0}, "nominal_atomic_percent": {"P": 10.0, "Se": 90.0}, "method": "One cell of this glass, which learned potentials quenched from the melt and DFT then relaxed. One cell's values scatter about the glass's. The melts were cooled under a load, which was chosen to bring six trial glasses near their measured densities. So fast a quench leaves more disorder than a real glass has, and the composition may really crystallise or unmix. VASP then calculated the cells in r²SCAN+rVV10 at one k-point, without spin. A cell counts as relaxed if no force is over 0.15 eV/Å. A learned potential proposes how the ions follow a strain or a field, and directions in which it slides are pinned. That can leave one cell's modulus a fifth too high. The moduli are Voigt's averages, an upper bound. Neighbours are counted within 0.4 Å of the sum of their covalent radii but not across four-membered rings, and their means are over the atoms. The mean bond length averages each kind of bond's median. The formation energy is from the elements' crystals and molecules, whose runs had their own cutoff and k-meshes, with no correction. The electrons' responses are plain r²SCAN's. The spectrum is of independent electrons on a finer mesh, with the empty bands raised by HSE06's shift. Tauc's line is fitted where α is 100,000 to 400,000 per cm. The index is at 1550 nm, from that spectrum alone. The index leaves out the defects' absorption, below the Tauc gap or under 0.25 eV in r²SCAN. A nearly gapless cell's index can be a fifth from the others'.", "check_against_measurements": {"summary": "Against measurements on chalcogenide films and glasses, this method's mean error, and its root-mean-square error in a change, were: density 3% low and 4% (32 cases, and 1 with no value); Young's modulus 14% low and 20% (32 cases); index 7% high and 11% (18 cases); dielectric constant κ 4% high and 24% (8 cases, and 2 with no value); Tauc gap 22% low and 29% (27 cases). Over amorphous materials of all sorts, they were 1% high and 2% for 50 bond lengths, and 1% high and 13% for 53 coordination numbers. Between like materials the Tauc gap did no better than predicting no change. There were too few cases to judge dielectric constant κ. No formation energy or thermal conductivity was compared.", "properties": {"density": {"bar": "met", "least_change_taken_as_resolved": "10%"}, "Young's modulus": {"bar": "missed, with an error in a change of 20%, against a bar of 13% and 44% for predicting no change", "least_change_taken_as_resolved": "22%"}, "refractive index": {"bar": "missed, with an error in a change of 11%, against a bar of 3.5% and 22% for predicting no change", "least_change_taken_as_resolved": "13%"}, "mean bond length": {"bar": "missed, with an error in a change of 2.7% among films, against a bar of 2% and 22% for predicting no change", "least_change_taken_as_resolved": "4%"}, "mean coordination number": {"bar": "missed, with an error in a change of 13% (15% among films), against a bar of 10% and 69% for predicting no change", "least_change_taken_as_resolved": "17%"}}, "failed": {"Tauc gap, between like materials": "an error in a change of 29%, against a bar of 9% and 24% for predicting no change"}}, "atoms_in_the_cell": {"P": 10, "Se": 90}, "density_g_per_cm3": 3.981, "youngs_modulus_gpa": 10.233, "mean_coordination": 2.08, "mean_bond_length_angstrom": 2.327, "formation_energy_ev_per_atom": 0.075, "bulk_modulus_gpa": 10.25, "shear_modulus_gpa": 3.837, "failures": [], "structure_from_the_learned_potential": {"cubic_cell_side_angstrom": 14.454, "positions_angstrom": {"P": [[9.292, 11.513, 12.118], [11.424, 6.051, 2.464], [7.197, 5.135, 8.301], [13.157, 11.374, 12.715], [11.455, 9.026, 10.615], [11.546, 3.073, 9.521], [0.427, 0.953, 14.121], [9.27, 3.266, 11.776], [10.103, 12.413, 4.422], [6.124, 3.417, 13.082]], "Se": [[11.981, 13.97, 10.43], [0.795, 2.424, 5.913], [5.628, 0.591, 9.007], [7.484, 1.336, 10.269], [7.221, 2.367, 2.717], [4.421, 4.232, 3.549], [3.301, 7.716, 2.847], [3.914, 12.947, 12.166], [12.896, 0.266, 14.186], [11.915, 3.585, 14.348], [2.772, 3.81, 8.593], [3.991, 11.158, 1.756], [7.573, 11.563, 1.197], [10.773, 4.754, 10.878], [2.455, 3.801, 0.501], [5.929, 9.915, 2.065], [6.605, 13.607, 5.929], [8.849, 7.995, 1.404], [9.637, 3.179, 14.067], [12.753, 10.813, 0.523], [13.063, 2.593, 6.571], [0.335, 10.939, 1.618], [14.203, 7.541, 4.072], [6.762, 1.252, 12.512], [9.934, 10.212, 3.936], [7.449, 4.674, 11.704], [3.432, 0.004, 6.381], [8.342, 0.739, 5.89], [9.958, 3.826, 4.686], [11.918, 0.586, 4.255], [9.3, 7.363, 6.029], [12.143, 5.89, 0.339], [9.615, 13.372, 13.043], [5.002, 6.164, 2.36], [12.317, 12.714, 4.062], [2.982, 7.032, 12.587], [6.045, 8.053, 13.304], [6.134, 13.263, 0.579], [12.288, 8.125, 2.873], [3.474, 9.042, 6.741], [12.432, 10.752, 7.283], [12.167, 4.594, 3.998], [13.568, 7.467, 6.351], [10.808, 1.156, 2.268], [9.603, 5.205, 6.69], [8.537, 0.518, 2.361], [7.764, 10.435, 4.853], [2.08, 14.206, 0.72], [4.819, 3.786, 9.715], [13.197, 4.163, 8.428], [2.904, 12.53, 5.039], [6.058, 5.573, 6.353], [3.571, 0.824, 12.306], [7.851, 6.763, 14.004], [11.466, 7.731, 8.955], [1.165, 5.806, 11.699], [0.68, 6.82, 9.676], [7.693, 6.973, 9.183], [2.407, 10.473, 10.042], [10.134, 2.191, 8.22], [7.055, 11.472, 11.781], [4.789, 13.214, 2.563], [2.011, 8.745, 13.854], [14.446, 9.425, 7.21], [4.012, 2.677, 1.815], [6.542, 9.225, 11.301], [9.976, 9.862, 13.534], [7.238, 2.64, 5.177], [1.253, 1.231, 12.029], [4.155, 3.925, 12.054], [4.137, 9.265, 8.974], [9.956, 12.47, 6.787], [2.373, 6.046, 8.141], [1.514, 7.498, 1.35], [10.408, 11.055, 10.142], [6.849, 7.662, 5.731], [3.294, 12.629, 9.9], [6.543, 13.038, 8.177], [0.724, 13.17, 2.305], [13.562, 12.801, 7.254], [8.538, 10.597, 7.084], [4.455, 10.828, 5.588], [0.776, 11.929, 12.663], [1.493, 0.67, 7.442], [9.162, 6.052, 2.717], [0.341, 2.879, 0.89], [9.996, 8.051, 12.034], [13.986, 13.111, 9.56], [12.367, 1.711, 11.172], [13.452, 9.366, 11.525]]}}, "structure_relaxed_by_dft": {"cubic_cell_side_angstrom": 14.572, "positions_angstrom": {"P": [[9.295, 11.545, 12.228], [11.592, 6.062, 2.431], [7.063, 5.352, 8.413], [13.318, 11.496, 12.816], [11.495, 9.128, 10.687], [11.649, 3.086, 9.523], [0.432, 0.882, 14.297], [9.437, 3.309, 11.797], [10.257, 12.544, 4.507], [6.343, 3.506, 13.203]], "Se": [[11.939, 14.107, 10.477], [0.902, 2.379, 6.12], [5.651, 0.717, 9.103], [7.545, 1.409, 10.322], [7.347, 2.318, 2.577], [4.6, 4.205, 3.389], [3.155, 7.572, 2.995], [3.937, 13.191, 12.192], [13.044, 0.138, 14.215], [12.089, 3.592, 14.399], [2.701, 3.884, 8.955], [3.781, 11.214, 1.635], [7.421, 11.162, 1.318], [10.915, 4.792, 10.889], [2.24, 3.867, 0.593], [5.523, 9.764, 2.054], [6.62, 13.725, 5.989], [9.003, 8.001, 1.457], [9.816, 3.227, 14.093], [12.744, 10.963, 0.511], [13.244, 2.59, 6.611], [0.143, 11.07, 1.74], [14.304, 7.591, 4.056], [6.9, 1.347, 12.606], [10.211, 10.345, 4.01], [7.635, 4.75, 11.765], [3.422, 14.516, 6.453], [8.447, 0.649, 5.761], [10.21, 3.808, 4.604], [11.928, 0.741, 4.245], [9.571, 7.371, 5.939], [12.336, 5.9, 0.321], [9.554, 13.405, 13.168], [5.016, 6.272, 2.383], [12.45, 13.004, 4.189], [2.825, 7.86, 12.531], [6.184, 7.962, 13.474], [6.318, 13.139, 0.781], [12.413, 8.16, 2.782], [3.556, 9.17, 6.846], [12.57, 10.855, 7.301], [12.408, 4.589, 3.895], [13.613, 7.525, 6.323], [10.941, 1.206, 2.177], [9.908, 5.22, 6.566], [8.684, 0.481, 2.236], [7.975, 10.571, 4.755], [2.064, 14.208, 0.772], [4.758, 4.147, 10.019], [13.335, 4.162, 8.457], [2.781, 12.601, 5.142], [6.285, 5.616, 6.263], [3.633, 0.914, 12.445], [8.077, 6.765, 14.139], [11.513, 7.84, 9.028], [1.341, 6.108, 12.048], [0.363, 6.669, 10.01], [7.857, 7.141, 9.101], [2.594, 10.629, 10.16], [10.227, 2.224, 8.224], [7.046, 11.402, 11.977], [4.798, 13.155, 2.59], [1.719, 9.152, 14.175], [14.543, 9.447, 7.218], [4.072, 2.79, 1.566], [6.583, 9.147, 11.475], [10.049, 9.922, 13.622], [7.414, 2.599, 5.051], [1.279, 1.35, 12.271], [4.334, 4.171, 12.41], [4.343, 9.479, 9.032], [10.006, 12.54, 6.888], [2.037, 6.06, 8.428], [1.527, 7.413, 1.328], [10.407, 11.16, 10.239], [7.134, 7.638, 5.539], [3.223, 12.861, 9.928], [6.521, 13.257, 8.258], [0.612, 13.316, 2.36], [13.758, 12.869, 7.464], [8.566, 10.663, 7.051], [4.385, 10.93, 5.547], [0.905, 11.76, 12.863], [1.611, 0.684, 7.689], [9.344, 5.993, 2.677], [0.292, 2.704, 1.127], [10.072, 8.12, 12.105], [13.971, 13.146, 9.799], [12.426, 1.708, 11.185], [13.498, 9.514, 11.585]]}}, "run_times": ["melt and quench on a learned NEP in LAMMPS, and an anneal on PET-MAD-S 1.6, 6 runs (100 atoms): 1,408 to 1,487 s each on 4 vCPUs (AMD EPYC).", "r²SCAN+rVV10 relaxation in VASP, 6 runs (100 atoms): 805 to 4,456 s each on 16 vCPUs (AMD EPYC).", "r²SCAN response to a field in VASP, 3 runs (100 atoms): 1,683 to 7,511 s each on 16 vCPUs (AMD EPYC).", "r²SCAN+rVV10 force constants in VASP, 3 runs (100 atoms): 509 to 883 s each on 16 vCPUs (AMD EPYC).", "r²SCAN+rVV10 elastic constants in VASP, 6 runs (100 atoms): 985 to 1,471 s each on 16 vCPUs (AMD EPYC).", "HSE06 levels in VASP, 4 runs (100 atoms): 173 to 304 s each on 16 vCPUs (AMD EPYC).", "r²SCAN optical spectrum in VASP, 4 runs (100 atoms): 659 to 960 s each on 16 vCPUs (AMD EPYC, Intel Xeon).", "r²SCAN response to a field in VASP, with no result: 223 s on 16 vCPUs (AMD EPYC)."]}